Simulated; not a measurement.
{"formula": "Ni14PtZn", "space_group": "Amm2", "property": "orbital make-up of the electronic states", "method": {"name": "r²SCAN, with Löwdin's projections of the states", "program": "our DFT code", "known_error": "In our tests on 61 crystals, our DFT code and VASP agreed within 0.05 eV on a centre and 1 point on a share nine times in ten, but another choice of orbitals often changes a share by 10 to 60% of itself, and typically moves a centre by 0.1 eV, or by 0.3 for an early metal's d and 0.7 for a metal's p."}, "notes": ["Our DFT code projects the states on free atoms' orbitals, made orthogonal by Löwdin's method, and our own script averages over energy, so counts and shares are approximate.", "A shell's centre is the mean energy of the middle 80% of its filled states, over all its element's atoms, and its marks are the means around their 10% and 90% points. Its count includes its share of the bonds, so a formally empty shell has one too.", "In our tests against measurement (in arXiv:1505.05245 and arXiv:2007.11150), r²SCAN put the d states of Zn and Cd 1.6 to 3.2 eV too high.", "Energies are from the Fermi level, and states are counted down to −12 eV, or −17 for Zn 3d. A shell may have gaps between its marks, so its centre is a mean and needn't be a level. Weight in a distant band can pull a mark far out, and the centre too.", "Densities of states are of both spins, and are converged to about 5%, except beside narrow peaks and in dips. Those at the Fermi level are averaged over about 0.1 eV, so beside a steep edge they take in its tail.", "The rest of the states lies in shells that aren't named, such as most elements' outer s, or in no orbital, as between the atoms. Most metals' empty p shells aren't projected on, so their neighbours' counts and shares take in part of that weight.", "These states are calculated without spin–orbit coupling, which would split Pt 5d.", "The remaining notes are on the crystal's structure and ground state.", "r²SCAN can give a metal moments that are too large, or that the real one lacks, and can choose the wrong order."], "values": {"filled_shells": {"Ni 3d": {"electrons_per_atom": 8.8, "centre_eV": -2.23, "lower_mark_eV": -4.2, "upper_mark_eV": -0.7}, "Pt 5d": {"electrons_per_atom": 9.1, "centre_eV": -4.22, "lower_mark_eV": -6.2, "upper_mark_eV": -1.2}, "Zn 3d": {"electrons_per_atom": 10.0, "centre_eV": -7.52, "lower_mark_eV": -7.8, "upper_mark_eV": -6.3}}, "states_at_the_fermi_level_per_eV_per_atom": 1.06, "mean_states_per_eV_per_atom_in_ranges_from_the_fermi_level": {"−1.5 to 0 eV": 1.79, "−0.3 to 0 eV": 1.08, "0 to 0.3 eV": 1.02, "0 to 1.5 eV": 0.64}, "shares_at_the_fermi_level_percent": {"Ni 3d": 88, "Pt 5d": 2, "the rest": 9}, "states_at_the_fermi_level_per_eV_per_atom_of_its_element": {"Ni 3d": 1.07, "Pt 5d": 0.4, "Zn 3d": 0.014}}, "structure": {"cell": {"a": 8.169, "b": 4.993, "c": 8.668}, "sites": [["Ni", "2a", 0, 0, 0.0003], ["Ni", "2a", 0, 0, 0.5], ["Ni", "4c", 0.2447, 0, 0.1637], ["Ni", "4c", 0.2462, 0, 0.6655], ["Ni", "4d", 0, 0.2509, 0.749], ["Ni", "4e", 0.5, 0.2498, 0.0829], ["Ni", "8f", 0.2423, 0.2474, 0.9174], ["Pt", "2b", 0.5, 0, 0.3321], ["Zn", "2b", 0.5, 0, 0.8331]], "relaxed_in": "r²SCAN", "starting_structure": "a calculated one from the Alexandria database"}, "ground_state": {"method": "r²SCAN", "program": "our DFT code", "energy_above_hull_meV_per_atom": 52, "magnetic_order": "ferromagnetic"}, "notes_on_the_results": {"notes": ["Within 1.5 eV of the Fermi level the density of states, per eV and atom and averaged over about 0.1 eV, is highest (2.99) at −1.15 eV. Within 1.5 eV of the Fermi level it is lowest (0.29) at +1.35 eV."]}, "run_times": {"this_property": ["Our DFT code, r²SCAN single point with density of states (16 atoms, 320 k-points, 1,800-point k-mesh for the density of states, spin-polarised): 6.5 min on 16 vCPUs (Intel Xeon)."]}}